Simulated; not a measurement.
{"formula": "CeRhSi2", "space_group": "Cmcm", "property": "a calculation that gave no result", "of": {"calculation": "magnetocrystalline anisotropy", "settings": {"functional": "r2SCAN", "self-consistent": false}}, "method": {"name": "magnetocrystalline anisotropy, for the crystal as relaxed in r²SCAN", "program": "dft"}, "notes": ["The remaining notes are on the crystal's structure and ground state.", "r²SCAN leaves the 4f electron of trivalent Ce at the Fermi level, which can make an insulator a metal. A partly filled 4f shell has several states in r²SCAN, and a calculation can end in one that is up to 0.1 eV per atom above the lowest.", "r²SCAN can give a metal moments that are too large, or that the real one lacks, and can choose the wrong order."], "caution": "The crystal's structure or ground state is in some doubt; see the notes after the results.", "structure": {"cell": {"a": 4.236, "b": 16.81, "c": 4.162}, "sites": [["Ce", "4c", 0, 0.1061, 0.25], ["Rh", "4c", 0, 0.3209, 0.25], ["Si", "4c", 0, 0.4615, 0.25], ["Si", "4c", 0, 0.7506, 0.25]], "relaxed_in": "r²SCAN", "starting_structure": "a calculated one from the Materials Project"}, "ground_state": {"method": "r²SCAN", "program": "dft", "energy_above_hull_meV_per_atom": 14, "magnetic_order": "antiferromagnetic"}, "notes_on_the_results": {"notes": ["The anisotropy is not settled, since the spins' response to spin–orbit coupling could not be solved.", "The remaining notes are on the crystal's structure and ground state.", "Learned potentials relaxed some other structures of this formula and put them higher, and DFT didn't calculate them, so one may still be lower.", "In its magnetic order, a distortion strains the crystal by up to 0.2%, which is averaged out in the structure that is given."]}, "run_times": {"this_calculation": ["r²SCAN single point with force-theorem magnetic anisotropy, stopped by an error (16 atoms, 150 k-points, spin-polarised): 95 s on 16 vCPUs (AMD EPYC)."]}}